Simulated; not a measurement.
{"series": "Single impacts of Ar at 50 eV on Mo(110), at 30° from the normal, aimed at point 1 of an evenly scattered sequence", "what_changes": "the surface's ending or coverage, and with it the atoms at the aim", "about": "These values are gathered from the members' own records, and the series may have further members that aren't given here. A pair of members is compared in the methods that have both. The methods disagree on it if two put it in opposite orders, each by more than any stated margin, and it's otherwise too close to tell if one is within that margin. Signs are counted likewise. A percentage is null where the mean size is within the margin. Agreement between methods doesn't show that they're right.", "quantities": [{"quantity": "the share of its energy that the projectile takes away, in %", "methods_and_checks": [{"for": ["Mo(110), with half a layer of O in threefold hollows (2×1)"], "about": "Each value is from one trajectory of a neutral atom into a slab at rest, by Born–Oppenheimer dynamics in VASP in the functional that is named. It hasn't been checked against measurements. The periodic cells are small, which can change what leaves and the damage. Such cells were tested against much larger ones with Ar, on a learned potential. Where either cell lost an atom off its top, both lost as many in about 70%. The counts of broken bonds differed by 28% of their mean. Bonds are judged by distance."}, {"for": ["bare Mo(110)"], "about": "Each value is from one trajectory of a neutral atom into a slab at rest, by Born–Oppenheimer dynamics in VASP in the functional that is named. In r²SCAN this method passed our check against measured scattering and trapping of noble gases on Pt and W, which doesn't test damage or sputtering. The periodic cells are small, which can change what leaves and the damage. Such cells were tested against much larger ones with Ar, on a learned potential. Where either cell lost an atom off its top, both lost as many in about 70%. The counts of broken bonds differed by 28% of their mean. Bonds are judged by distance."}], "members": [{"member": "Mo(110), with half a layer of O in threefold hollows (2×1)", "note": "In r²SCAN: The Ar is reflected, and keeps 11.76 eV (23.5% of its energy). Nothing else leaves within 555 fs. Once relaxed, atoms of the slab that have moved by over 1 Å: 1 O (it began 1.1 Å above the host's top). The furthest move is 2.53 Å. Bonds between its remaining atoms that are broken: 2 Mo–O. New ones: 2 Mo–O (2.04 to 2.05 Å).", "r²SCAN": 23.5}, {"member": "bare Mo(110)", "note": "In r²SCAN: The Ar is reflected, and keeps 20.86 eV (41.7% of its energy). Nothing else leaves within 686 fs. No bond is left broken or new.", "r²SCAN": 41.7}]}, {"quantity": "the projectile's greatest depth beneath the top layer of Mo atoms, in Å", "methods_and_checks": [{"for": ["Mo(110), with half a layer of O in threefold hollows (2×1)"], "about": "Each value is from one trajectory of a neutral atom into a slab at rest, by Born–Oppenheimer dynamics in VASP in the functional that is named. It hasn't been checked against measurements. That layer's height is the one above which the slab at rest has about one such atom per 30 Å²."}, {"for": ["bare Mo(110)"], "about": "Each value is from one trajectory of a neutral atom into a slab at rest, by Born–Oppenheimer dynamics in VASP in the functional that is named. In r²SCAN this method passed our check against measured scattering and trapping of noble gases on Pt and W, which doesn't test damage or sputtering. That layer's height is the one above which the slab at rest has about one such atom per 30 Å²."}], "members": [{"member": "Mo(110), with half a layer of O in threefold hollows (2×1)", "note": "Its highest Mo, which is bonded to 10 Mo and 2 O, lies 0.0 Å above that layer, and its highest atom of any kind 1.1 Å.", "r²SCAN": -1.11}, {"member": "bare Mo(110)", "note": "Its highest Mo, which is bonded to 10 Mo, lies 0.0 Å above that layer, and its highest atom of any kind 0.0 Å.", "r²SCAN": -1.14}]}, {"quantity": "the greatest kinetic energy of any of the slab's atoms, in eV", "methods_and_checks": [{"for": ["Mo(110), with half a layer of O in threefold hollows (2×1)"], "about": "Each value is from one trajectory of a neutral atom into a slab at rest, by Born–Oppenheimer dynamics in VASP in the functional that is named. It hasn't been checked against measurements."}, {"for": ["bare Mo(110)"], "about": "Each value is from one trajectory of a neutral atom into a slab at rest, by Born–Oppenheimer dynamics in VASP in the functional that is named. In r²SCAN this method passed our check against measured scattering and trapping of noble gases on Pt and W, which doesn't test damage or sputtering."}], "members": [{"member": "Mo(110), with half a layer of O in threefold hollows (2×1)", "r²SCAN": 32.53}, {"member": "bare Mo(110)", "r²SCAN": 25.94}]}, {"quantity": "the potential energy at the step with the greatest force on the projectile, in eV", "methods_and_checks": ["Single points in VASP on structures from one r²SCAN trajectory for each member, counted from the slab at rest and the projectile far away. All the methods share those structures, and what an impact leaves is partly chance, so their agreement doesn't make a jump between members a trend. No such energy has been checked against a measurement."], "members": [{"member": "Mo(110), with half a layer of O in threefold hollows (2×1)", "r²SCAN": 36.22, "r²SCAN+rVV10": 36.0, "PBEsol": 34.85, "RPBE": 36.76}, {"member": "bare Mo(110)", "r²SCAN": 30.02, "r²SCAN+rVV10": 29.82, "PBEsol": 28.86, "RPBE": 30.59}], "agreement": {"margin": 0.2, "all methods": {"on_each_member's_sign": {"agree": 2, "disagree": 0}, "on_each_pair's_order": {"agree": 1, "disagree": 0}}, "r²SCAN+rVV10 against r²SCAN": {"on_each_member's_sign": {"agree": 2, "disagree": 0}, "on_each_pair's_order": {"agree": 1, "disagree": 0}, "mean_difference": -0.21, "mean_absolute_difference_as_percent_of_the_mean_size": 0.6, "mean_absolute_difference_in_changes_between_members_as_percent_of_their_mean_size": 0.3}, "PBEsol against r²SCAN": {"on_each_member's_sign": {"agree": 2, "disagree": 0}, "on_each_pair's_order": {"agree": 1, "disagree": 0}, "mean_difference": -1.26, "mean_absolute_difference_as_percent_of_the_mean_size": 3.8, "mean_absolute_difference_in_changes_between_members_as_percent_of_their_mean_size": 3.4}, "RPBE against r²SCAN": {"on_each_member's_sign": {"agree": 2, "disagree": 0}, "on_each_pair's_order": {"agree": 1, "disagree": 0}, "mean_difference": 0.555, "mean_absolute_difference_as_percent_of_the_mean_size": 1.7, "mean_absolute_difference_in_changes_between_members_as_percent_of_their_mean_size": 0.5}}}]}